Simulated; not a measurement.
{"formula": "YAl2N3", "space_group": "Cmc2_1", "property": "electronic permittivity and Born charges", "method": {"name": "HSE06 perturbation theory, with the ions held, on the structure from r²SCAN", "program": "dft", "known_error": "In our tests of HSE06 on 19 crystals without moments, the electronic permittivity was typically 2% from the measured one, and at worst 35% too low."}, "notes": ["The indices and the reflectance, at normal incidence, hold well below the gap and above the vibrations, and the polarisability is by Clausius and Mossotti's relation. A single permittivity is a mean over directions, and the single index and the reflectance follow from the mean electronic permittivity. The principal indices are listed lowest first, and the birefringence is their spread.", "Tensors have x along a and y in the plane of a and b, and a Born tensor is that of the atom at its site's listed position, with a row for each direction of the field. An element's sites are numbered in the structure's order.", "The structure's stability wasn't tested in HSE06.", "The remaining notes are on the crystal's structure and ground state.", "The gap in r²SCAN is typically 20 to 30% too narrow, by our tests."], "structure": {"cell": {"a": 10.126, "b": 5.737, "c": 5.126}, "sites": [["Y", "4a", 0, 0.1934, 0], ["Al", "8b", 0.1756, 0.3348, 0.4737], ["N", "4a", 0, 0.2114, 0.5281], ["N", "8b", 0.1942, 0.3622, 0.1092]], "relaxed_in": "r²SCAN", "starting_structure": "a calculated one from the Materials Project"}, "values": {"electronic_permittivity": 4.84, "refractive_index": 2.2, "principal_refractive_indices": [2.188, 2.198, 2.213], "birefringence": 0.025, "reflectance_below_the_gap": 0.141, "electronic_polarisability_Å3_per_formula_unit": 9.98, "electronic_permittivity_tensor": [[4.9, 0, 0], [0, 4.79, 0], [0, 0, 4.83]], "born_charges_e": [{"site": "Y", "mean": 3.55, "tensor": [[3.67, 0, 0], [0, 3.42, 0.08], [0, 0.12, 3.55]]}, {"site": "Al", "mean": 2.51, "tensor": [[2.54, -0.13, 0.13], [0.1, 2.48, 0.05], [0, 0, 2.53]]}, {"site": "N1", "mean": -2.97, "tensor": [[-2.86, 0, 0], [0, -2.97, -0.03], [0, 0.12, -3.09]]}, {"site": "N2", "mean": -2.8, "tensor": [[-2.94, 0, 0.03], [-0.03, -2.7, 0.07], [0.04, 0.06, -2.76]]}]}, "ground_state": {"method": "r²SCAN", "program": "dft", "energy_above_hull_meV_per_atom": 99, "magnetic_order": "none"}, "run_times": {"this_property": ["HSE06 single point (12 atoms, 36 k-points): 10 s on 16 vCPUs (AMD EPYC).", "HSE06 DFPT permittivity and Born charges with their ground state (12 atoms, 36 k-points, 6×6×6 k-mesh for the field's response in a reduced basis, 8×8×8 k-mesh for the sum of the electric susceptibility, 3×3×3 k-mesh for the exact exchange in that response): 12 min on 16 vCPUs (AMD EPYC).", "Together these used 3.2 vCPU-hours."]}}